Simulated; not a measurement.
{"step": "NiCl2* + H* → NiCl* + HCl*", "covered_by": "H*, 3 in the cell, or 2.6 a nm²", "face": "NiSi(111)", "about": "Part of a network of reactions for the thermal atomic layer deposition of NiSi on itself. The slab was cut from the crystal at rev-vdW-DF2's lattice (a = 5.156, b = 3.364, c = 5.600 Å), and is 8.2 Å thick, with its lowest 57% of atoms held and Ni and Si outermost. In rev-vdW-DF2 it had the lowest surface energy, by only 1 to 3%, of 39 endings of 9 low-index faces that aren't polar, each in its smallest cell, at chemical potentials midway between those of the film's equilibria with its two neighbouring solids. In rev-vdW-DF2's tests of this slab with Cl, CO and an adatom, a finer k-mesh than the energies' moved an energy of adsorption by up to 0.01 eV (0.8%), a wider cell (where the site was the same) by 0.009 eV (0.7%), and more held layers by 0.03 eV (2.3%), where the percentages are of those energies' mean size.", "method": "Plane-wave PAW DFT in our DFT code. rev-vdW-DF2 made the structures and vibrations, from starts that learned potentials proposed, and r²SCAN+rVV10, optB88-vdW and RPBE are single points on those structures. optB88-vdW is close kin to rev-vdW-DF2, so their agreement shows little. RPBE has no dispersion, so it binds large fragments too weakly, to the slab and to each other. A star marks what is adsorbed. Energies are electronic, with no zero-point energy unless they say so. PET-MAD ran with D3 dispersion. The slab is Ni42Si48, with its lowest 51 atoms held, in a cell of 1.16 nm² by 25 Å, with a dipole correction. Its k-mesh is 2×2 shifted for structures and 3×3 shifted for energies, which are extrapolated from a Gaussian smearing of 0.2 eV. Each energy had a search for lower electronic states. rev-vdW-DF2's also tested for a magnet, and the other methods have spin only where it found one. In a bond or a structure the slab's atoms are marked (s) and the layer's (l), and z is from the slab's highest atom under the layer alone. Atoms count as bonded within 1.22 times the sum of their covalent radii plus 0.1 Å, and hollows of different stacking aren't told apart. Wavenumbers are with the slab held still, so by the reduced mass the stretch of a bond to one of its atoms is too low, by up to about half where that atom is much the lighter. The layer is held still too, so the stretch of a heavy atom's bond to one of its light atoms can be several times too low. The layer's copies are spectators, and whatever the equation names is added to them. Every structure has that same count, which stay whole on the slab but are arranged anew, and its energy is taken against the layer alone, as its own search arranged it, which needn't be the lowest way. What is added can squeeze the spectators into the rest of a small cell, which can cost more than on a wide face at this coverage. Only a metal atom that is added, bare or in a complex, may bond to spectators, and not if one of its ligands is their like. Any other bond to one counts as another species, and so as another step. Whether such a layer would form, or last at a process's temperature, isn't tested here. Each reactant and product is at its lowest found, in a cell of its own with the whole layer. But NiCl2* was sought by landing the free molecule, so a lower form may lie behind a barrier. A path may pass through such a form, and the values still count from the given one.", "the_layer_alone_in_rev-vdW-DF2": {"copies_by_their_bonds": {"H to 1 Si": 3}}, "search": "The learned potential PET-MAD began 18 scans and 40 guesses with the bonds half made, tried tops in 112 further arrangements of the spectators, and refined the lowest. DFT tried 3 of its lowest paths, and a lower one may exist. Moves between sites, of the spectators too, are taken to be faster than the step.", "known_errors": ["Against 15 barriers of small molecules on Ru, Rh, Ir and NiAl, derived from measurements (three are those of functionals that match molecular beams, one of them RPBE), the mean absolute error was 0.41 eV (46% of the mean size) in rev-vdW-DF2, 0.50 (55%) in r²SCAN+rVV10, 0.35 (39%) in optB88-vdW and 0.16 (18%) in RPBE. On average rev-vdW-DF2 put the 7 from the gas 0.56 eV (77%) too low, the 5 splittings on the surface 0.29 eV (31%) too low and the 3 recombinations 0.28 eV (22%) too high. In rev-vdW-DF2, 29 differences between them of over 0.2 eV (0.87 on average) were 58% off, and 86% had the right sign. So rev-vdW-DF2 missed our pass mark (0.2 eV and 25%, with differences under 50% off and 85% right in sign). RPBE met it. Trends between faces are barely tested. No measured case had a halogen, a precursor or a large ligand, or was on Mo or a silicide.", "In all 26 whole reactions that were checked against tabulated enthalpies (of metal halides, carbonyls and RuO₄), all four methods put the way from the gaseous precursor to the film too far uphill, by a mean 1.6 to 1.9 eV a molecule (47% to 57% of the mean size). Their spread doesn't show this error, and how it's shared among the steps is unknown.", "That check is of clean faces. Among spectators only two values were checked, water's binding among O on Ru and CO's barrier to burning among O on Rh (with 0.44 of a layer, against the measured 0.5), and the mean absolute error was 0.18 eV (20% of the mean size) in rev-vdW-DF2, 0.33 (37%) in r²SCAN+rVV10, 0.18 (21%) in optB88-vdW and 0.27 (30%) in RPBE. These are too few for a pass.", "A lower arrangement may exist. A fragment that is no step's reactant has seldom had such a start.", "Of 161 random states and tops on covered faces, a search twice as long from another seed found one lower by over 0.1 eV for 29 (18%), by 1.12 eV at most, and only a higher one for 25. It found one for 1 of the 2 that had none.", "In 14 random cases with no spin in the narrower cells, VASP's r²SCAN+rVV10 gave the saddles' heights over their two ends within 0.008 eV of this program's on average (1.0% of their mean size), and 0.04 eV at worst."], "outcome": "The top is a saddle that was converged on DFT's forces, with a negative curvature along its mode. DFT relaxations from its two sides gave the structures before and after it. Those could stop at 0.05 eV/Å, so either may be a shelf and no true minimum.", "top_above_the_reactants_eV": {"covered": {"rev-vdW-DF2": 1.18, "r²SCAN+rVV10": 1.36, "optB88-vdW": 1.23, "RPBE": 1.09, "range": "0.27 eV, 22% of their mean size (0.18 eV without RPBE)"}, "clean": {"rev-vdW-DF2": 1.18, "r²SCAN+rVV10": 1.37, "optB88-vdW": 1.21, "RPBE": 1.08}}, "top_above_the_products_eV": {"covered": {"rev-vdW-DF2": 0.2, "r²SCAN+rVV10": 0.17, "optB88-vdW": 0.22, "RPBE": 0.42, "range": "0.25 eV, 99% of their mean size (0.05 eV without RPBE)"}, "clean": {"rev-vdW-DF2": 0.04, "r²SCAN+rVV10": 0.0, "optB88-vdW": 0.05, "RPBE": 0.14}}, "reaction_energy_eV": {"covered": {"rev-vdW-DF2": 0.98, "r²SCAN+rVV10": 1.19, "optB88-vdW": 1.0, "RPBE": 0.66, "range": "0.53 eV, 55% of their mean size (0.21 eV without RPBE)", "signs": "agree"}, "clean": {"rev-vdW-DF2": 1.14, "r²SCAN+rVV10": 1.37, "optB88-vdW": 1.16, "RPBE": 0.94}}, "rise_of_the_top_from_the_clean_face_eV": {"rev-vdW-DF2": 0.53, "r²SCAN+rVV10": 0.56, "optB88-vdW": 0.55, "RPBE": 0.66, "range": "0.13 eV, 23% of their mean size (0.03 eV without RPBE)", "signs": "agree"}, "rates": {"about": "By transition-state theory, at kT/h over the highest in free energy of the top and the two sides, with no tunnelling, diffusion or count of equivalent paths. Where two fragments meet, a constant is per site, and is to be multiplied by both coverages. The adsorbate's atoms vibrate harmonically on a rigid slab, with imaginary modes and those under 50 cm⁻¹ raised to that, which understates the entropy of what is loosely bound. They leave out the layer's own vibrations and the entropy of its arrangements.", "°C": [200, 300, 400], "forward": {"rev-vdW-DF2_zero_point_change_to_the_top_eV": -0.11, "rev-vdW-DF2_prefactor_over_the_top_at_300_°C_per_s": "2.3e+13", "log10_rate_constant_per_s": {"rev-vdW-DF2": [1.9, 3.9, 5.4], "r²SCAN+rVV10": [0.0, 2.4, 4.1], "optB88-vdW": [1.4, 3.6, 5.1], "RPBE": [2.9, 4.8, 6.1], "range": [2.9, 2.4, 2.0], "range_without_RPBE": [1.9, 1.5, 1.3]}}, "backward": {"rev-vdW-DF2_zero_point_change_to_the_top_eV": -0.09, "rev-vdW-DF2_prefactor_over_the_top_at_300_°C_per_s": "7.1e+11", "log10_rate_constant_per_s": {"rev-vdW-DF2": [10.7, 10.9, 11.0], "r²SCAN+rVV10": [11.0, 11.2, 11.3], "optB88-vdW": [10.5, 10.7, 10.9], "RPBE": [8.3, 8.9, 9.4], "range": [2.7, 2.3, 1.9], "range_without_RPBE": [0.5, 0.5, 0.4]}}}, "in_rev-vdW-DF2": {"apart": {"NiCl2*": "Ni to 2 Ni and 3 Si; Cl to 1 Ni; Cl to 1 Si", "H*": "H to 1 Si", "NiCl*": "Ni to 2 Ni and 3 Si; Cl to 1 Si", "HCl*": "it lies clear of the slab"}, "along_the_path": {"before": {"eV_against_the_top_on_the_structures_mesh": -0.76, "parting_Ni1–Cl2_Å": 2.23, "forming_Cl2–H4_Å": 2.71, "bonded": "Ni to 2 Ni and 3 Si; Cl to 1 Ni; Cl to 1 Si; H to 2 Ni and 1 Si"}, "top": {"eV_against_the_top_on_the_structures_mesh": 0.0, "parting_Ni1–Cl2_Å": 2.36, "forming_Cl2–H4_Å": 1.54, "bonded": "Ni to 2 Ni and 3 Si; Cl to 1 Si; H to 1 Ni"}, "after": {"eV_against_the_top_on_the_structures_mesh": -0.21, "parting_Ni1–Cl2_Å": 3.64, "forming_Cl2–H4_Å": 1.32, "bonded": "Ni to 2 Ni and 3 Si; Cl to 1 Si"}}, "at_the_top": {"bonds_to_the_slab_Å": {"Ni1–Si(s)": [2.31, 2.31, 2.52], "Ni1–Ni(s)": [2.6, 2.61], "Cl3–Si(s)": [2.17], "H4–Ni(s)": [1.73]}, "own_bonds_Å": {"Ni1–Cl2": 2.36, "Ni1–Cl3": 2.39, "Cl2–H4": 1.54}, "bader_charge_e": -0.79, "bader_charges_e": {"Ni1": 0.07, "Cl2": -0.36, "Cl3": -0.67, "H4": 0.17}, "work_function_eV": {"the_layer_alone": 4.91, "with_it": 5.07}, "wavenumbers_cm-1": "398i 52 77 87 136 148 160 200 280 320 418 902", "to_the_nearest_spectators_Å": ["H4–H(l) 2.76", "Cl2–H(l) 3.23", "H4–H(l) 4.74"], "structure_Å": "Ni1 0.00 0.00 0.66; Cl2 -1.46 0.19 2.50; Cl3 1.79 -0.74 2.05; H4 -2.49 0.06 1.36; Ni(s) 1.33 0.86 -1.40; Si(s) -0.73 1.75 -0.65; Si(s) -0.99 -1.85 -0.30; Ni(s) -2.40 0.04 -0.37; Si(s) 2.29 -0.80 -0.06; H(l) -5.20 -0.39 1.19; H(l) -3.54 2.44 1.46; H(l) -5.19 -3.83 1.47"}}, "doubts": ["Some of these results are doubtful; see the notes after them."], "notes_on_the_results": {"doubts": ["On PET-MAD 10 of 56 starts of NiCl2* broke up, so it may split where it reaches the slab, as most of those starts put it in a ready hole in the layer. Its state is only the lowest that stayed whole.", "On PET-MAD 30 of 112 starts of NiCl2* on the clean face broke up, so it may split as it lands. Its state is only the lowest that stayed whole.", "On the clean face, past the top the new bond has formed, but the products are still joined. DFT didn't follow the rest of the way, so the barrier may be too low."]}, "run_times": ["a search for a fragment's layers with the learned potential PET-MAD (117 atoms): 1,780 s on 16 vCPUs (AMD EPYC).", "anneals by molecular dynamics, and relaxations with a learned potential, and not DFT (93 atoms): 86 s on one shared H100.", "relaxations with a learned potential, and not DFT (93 atoms): 1 s on one shared H100.", "rev-vdW-DF2 relaxation of a slab in our DFT code, 5 runs (93 atoms): 55 to 145 s each on 16 vCPUs (AMD EPYC, Intel Xeon).", "rev-vdW-DF2 single point on a slab in our DFT code, with a search for lower electronic states, 4 runs (93 to 97 atoms): 27 to 318 s each on 16 vCPUs (AMD EPYC).", "a search for a fragment's poses with the learned potential PET-MAD (93 atoms): 832 s on 16 vCPUs (AMD EPYC).", "a search for a step's saddles with the learned potential PET-MAD, 2 runs (94 to 97 atoms): 1,621 to 1,684 s each on 16 vCPUs (AMD EPYC, Intel Xeon).", "a search for a fragment's poses among spectators with the learned potential PET-MAD (96 atoms): 987 s on 16 vCPUs (Intel Xeon).", "rev-vdW-DF2 search for a saddle and its ends in our DFT code, with the learned potential PET-MAD choosing the steps (97 atoms): 1,306 s on 16 vCPUs (Intel Xeon).", "r²SCAN+rVV10 single point on a slab in our DFT code, with a search for lower electronic states, 2 runs (93 to 97 atoms): 229 to 471 s each on 16 vCPUs (Intel Xeon).", "optB88-vdW single point on a slab in our DFT code, with a search for lower electronic states, 2 runs (93 to 97 atoms): 62 to 107 s each on 16 vCPUs (Intel Xeon).", "RPBE single point on a slab in our DFT code, with a search for lower electronic states, 2 runs (93 to 97 atoms): 41 to 58 s each on 16 vCPUs (AMD EPYC, Intel Xeon).", "rev-vdW-DF2 force constants of an adsorbate by finite differences in our DFT code (97 atoms): 310 s on 16 vCPUs (AMD EPYC)."]}